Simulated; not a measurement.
{"fragment": "SiI3N(C(CH3)(NCH(CH3)2))(CH(CH3)2)", "formula": "SiC8H17N2I3", "face": "δ-Ni₂Si(100)", "about": "Part of a network of reactions for the thermal atomic layer deposition of Ni2Si on itself. The slab was cut from the crystal at rev-vdW-DF2's lattice (a = 5.016, b = 3.715, c = 7.040 Å), and is 6.9 Å thick, with its lowest 44% of atoms held and Ni outermost. In rev-vdW-DF2 it had the lowest surface energy, by only 1 to 3%, of 57 endings of 9 low-index faces that aren't polar, each in its smallest cell, at chemical potentials midway between those of the film's equilibria with its two neighbouring solids. In rev-vdW-DF2's tests of this slab with Cl, CO and an adatom, a finer k-mesh than the energies' moved an energy of adsorption by up to 0.007 eV (0.5%), a wider cell (where the site was the same) by 0.009 eV (0.7%), and more held layers by 0.07 eV (5.0%), where the percentages are of those energies' mean size. The film is taken to be this form of the crystal, though it may grow in another, or be amorphous.", "method": "Plane-wave PAW DFT. rev-vdW-DF2 made the structures and vibrations, from starts that learned potentials proposed, and r²SCAN+rVV10, optB88-vdW and RPBE are single points on those structures. optB88-vdW is close kin to rev-vdW-DF2, so their agreement shows little, and RPBE has no dispersion, so it binds large fragments too weakly. A star marks what is adsorbed. Each fragment is alone in its cell on a clean face, where a film that grows is crowded and rough. Energies are electronic, with no zero-point energy unless they say so. The slab is Ni72Si36, with its lowest 48 atoms held, in a cell of 1.57 nm² by 25 Å, with a dipole correction. Its k-mesh is 2×2 shifted for structures and 2×2 shifted for energies, which are extrapolated from a Gaussian smearing of 0.2 eV. Each energy had a search for lower electronic states. rev-vdW-DF2's also tested for a magnet, and the other methods have spin only where it found one. Free molecules and solids were relaxed in rev-vdW-DF2 too, in cells and meshes of their own, and each method has one cutoff for them and the slab. Atoms count as bonded within 1.22 times the sum of their covalent radii plus 0.1 Å, and hollows of different stacking aren't told apart. Wavenumbers are with the slab held still, so by the reduced mass the stretch of a bond to one of its atoms is too low, by up to about half where that atom is much the lighter.", "search": "The learned potential PET-MAD relaxed 112 starts, which were made by bringing the free molecule down onto the face, so a form that lies behind a barrier isn't among them. It then tried 96 changes to the lowest. Another learned potential relaxed 144 more starts. DFT relaxed 4 of the proposed structures.", "known_errors": ["Against 9 binding energies of H, O and small molecules on Ru, Rh and Ir, derived from measurements, the mean absolute error was 0.33 eV (29% of the mean size) in rev-vdW-DF2, 0.49 (43%) in r²SCAN+rVV10, 0.33 (29%) in optB88-vdW and 0.29 (25%) in RPBE. In rev-vdW-DF2, all of them were too strong. RPBE's error is mostly that of NH₃ and two alkanes, which it binds too weakly or not at all. In rev-vdW-DF2, 7 differences between them of over 0.2 eV (0.61 on average) were 25% off, and 100% had the right sign. So rev-vdW-DF2 missed our pass mark (0.2 eV and 25%, with differences under 50% off and 85% right in sign). Trends between faces are barely tested. No measured case had a halogen, a precursor or a large ligand, or was on Mo or a compound.", "A random 75 early fragments were searched again, about three times as hard and from another seed. In rev-vdW-DF2 that found a state over 0.1 eV lower (3% of a mean formation energy) in 6 of them, by at most 0.8 eV. The larger ones among them had had about 50 to 65 starts on PET-MAD, where later ones have 112."], "first_starts_that_became_something_else_on_PET-MAD": {"SiIN(C(CH3)(NCH(CH3)2))(CH(CH3)2)* + 2 I*": 3, "[CH3][CH]([CH3])[N]1[C]2([CH3])[N]([CH]([CH3])[CH3])[Si]12([I])([I])[I]*": 1}, "adsorption_energy_eV": {"reaction": "SiI3N(C(CH3)(NCH(CH3)2))(CH(CH3)2)(g) → SiI3N(C(CH3)(NCH(CH3)2))(CH(CH3)2)*", "rev-vdW-DF2": -1.94, "r²SCAN+rVV10": -2.21, "optB88-vdW": -2.08, "RPBE": 0.58, "range": "2.79 eV, 164% of their mean size (0.27 eV without RPBE)", "signs": "differ, but only by RPBE's"}, "formation_energy_eV": {"reaction": "8 CH4(g) + 2 NH3(g) + SiH4(g) + 3 HI(g) → SiI3N(C(CH3)(NCH(CH3)2))(CH(CH3)2)* + 14 H2(g)", "rev-vdW-DF2": 2.14, "r²SCAN+rVV10": 2.7, "optB88-vdW": 1.83, "RPBE": 7.09, "range": "5.26 eV, 153% of their mean size (0.87 eV without RPBE)", "signs": "agree"}, "desorption": {"about": "Whole, by detailed balance with an ideal gas, assuming that every collision sticks with no barrier, on 15 sites a nm². It may react sooner. The adsorbate's atoms vibrate harmonically on a rigid slab, with imaginary modes and those under 50 cm⁻¹ raised to that, which understates the entropy of what is loosely bound.", "°C": [200, 300, 400], "rev-vdW-DF2_zero_point_change_on_adsorbing_eV": -0.03, "free_energy_of_adsorption_at_10_Pa_eV": {"rev-vdW-DF2": [-0.35, -0.02, 0.31], "r²SCAN+rVV10": [-0.62, -0.29, 0.04], "optB88-vdW": [-0.49, -0.16, 0.17]}, "log10_rate_constant_per_s": {"rev-vdW-DF2": [-0.2, 3.3, 5.8], "r²SCAN+rVV10": [-3.1, 0.9, 3.7], "optB88-vdW": [-1.7, 2.1, 4.7], "range": [2.9, 2.4, 2.1]}, "unbound_at_this_structure_or_too_weakly_bound_for_a_rate_in": ["RPBE"]}, "in_rev-vdW-DF2": {"bonded": "N to 1 Ni; I to 1 Ni (×2)", "bonds_to_the_slab_Å": {"N6–Ni(s)": [2.02], "I29–Ni(s)": [2.56], "I30–Ni(s)": [2.5]}, "own_bonds_Å": {"C1–C5": 1.51, "C5–N6": 1.31, "N6–C7": 1.5, "C7–C9": 1.52, "C7–C13": 1.53, "C5–N17": 1.43, "N17–C18": 1.52, "C18–C20": 1.52, "C18–C24": 1.53, "N17–Si28": 1.74, "Si28–I29": 2.55, "Si28–I30": 2.52, "Si28–I31": 2.52}, "bader_charge_e": 0.02, "bader_charges_e": {"C1": 0.01, "C5": 0.94, "N6": -1.06, "C7": 0.31, "C9": 0.01, "C13": 0.01, "N17": -1.43, "C18": 0.28, "C20": 0.0, "C24": 0.01, "Si28": 1.73, "I29": -0.23, "I30": -0.28, "I31": -0.42}, "work_function_eV": {"clean": 4.96, "with_it": 3.95}, "d_band_centre_of_the_bonded_atoms_when_clean_eV": -1.44, "largest_move_of_a_slab_atom_Å": 0.29, "wavenumbers_cm-1": "18 26 31 41 45 58 65 79 80 101 104 113 118 134 135 143 157 169 197 203 220 236 262 275 280 284 305 343 357 368 392 430 451 493 501 539 581 674 789 841 880 892 899 914 926 926 948 1004 1006 1079 1096 1111 1120 1137 1150 1194 1294 1296 1318 1326 1344 1351 1356 1363 1372 1392 1409 1415 1420 1427 1429 1438 1443 1446 1447 1502 2762 2792 2926 2934 2939 2942 2959 2972 2994 3001 3005 3007 3009 3014 3022 3023 3070", "poses_and_their_eV_above_it_on_the_structures_mesh": [["N to 1 Ni; I to 1 Ni (×2)", 0.0], ["N to 1 Ni; I to 1 Ni (×2)", 0.13], ["N to 1 Ni; H to 1 Ni; I to 1 Ni (×2)", 0.36]], "structure_Å": "C1 0.00 0.00 4.51; H2 -0.58 0.92 4.62; H3 -0.58 -0.84 4.91; H4 0.89 0.08 5.16; C5 0.39 -0.28 3.08; N6 0.82 0.64 2.25; C7 1.12 1.95 2.91; H8 1.31 1.73 3.97; C9 2.41 2.57 2.39; H10 2.69 3.42 3.04; H11 2.28 2.99 1.37; H12 3.24 1.85 2.37; C13 -0.05 2.93 2.84; H14 0.14 3.78 3.51; H15 -1.00 2.46 3.14; H16 -0.18 3.32 1.82; N17 0.30 -1.65 2.69; C18 -1.09 -2.25 2.59; H19 -1.06 -2.84 1.64; C20 -2.14 -1.16 2.42; H21 -3.07 -1.62 2.06; H22 -1.84 -0.41 1.67; H23 -2.36 -0.65 3.37; C24 -1.48 -3.21 3.71; H25 -1.59 -2.69 4.68; H26 -2.45 -3.66 3.46; H27 -0.76 -4.03 3.85; Si28 1.68 -2.62 3.13; I29 1.61 -4.97 2.14; I30 3.83 -1.44 2.56; I31 1.93 -3.02 5.61; Ni(s) 0.84 0.55 0.23; Ni(s) 1.56 -5.21 -0.41; Ni(s) 3.95 -1.43 0.06"}, "run_times": ["a search for a fragment's poses with the learned potential PET-MAD (139 atoms): 1,477 s on 16 vCPUs (AMD EPYC).", "relaxations with a learned potential, and not DFT (139 atoms): 44 s on one shared H100.", "rev-vdW-DF2 relaxation of a slab, 5 runs (108 to 139 atoms): 70 to 1,469 s each on 16 vCPUs (AMD EPYC, Intel Xeon).", "rev-vdW-DF2 single point on a slab, with a search for lower electronic states, 3 runs (108 to 139 atoms): 65 to 933 s each on 16 vCPUs (AMD EPYC, Intel Xeon).", "r²SCAN+rVV10 single point on a slab, with a search for lower electronic states, 2 runs (108 to 139 atoms): 272 to 565 s each on 16 vCPUs (AMD EPYC, Intel Xeon).", "optB88-vdW single point on a slab, with a search for lower electronic states, 2 runs (108 to 139 atoms): 76 to 113 s each on 16 vCPUs (AMD EPYC, Intel Xeon).", "RPBE single point on a slab, with a search for lower electronic states, 2 runs (108 to 139 atoms): 70 to 92 s each on 16 vCPUs (AMD EPYC, Intel Xeon).", "rev-vdW-DF2 force constants of an adsorbate by finite differences in the DFT code, 6 runs (139 atoms): 762 to 1,982 s each on 16 vCPUs (AMD EPYC, Intel Xeon)."]}